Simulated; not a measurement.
{"formula": "Pd", "space_group": "Fm-3m", "property": "sound speeds, the Debye temperature, and rough estimates of the thermal conductivity", "method": {"name": "Christoffel's equation for sound, starting from the crystal as relaxed in BLYP", "program": "dft", "run_in": "BLYP", "by_quantity": ["Debye temperature, longitudinal speed of sound, transverse speed of sound: BLYP, from the elastic constants"], "in_general": "The elastic constants, from strained cells in the ground state's own method, give the speeds and the Debye temperature. Cahill's model gives the conductivity of a glass, and Slack's formula a rough one for the crystal, with no scattering calculated and the anharmonicity guessed from Poisson's ratio. In our test on 51 measured crystals, with r²SCAN's elastic constants, Slack's was typically off by a factor of 2.6, either way. The ground state's own program gives the stresses. Our own scripts fit the elastic constants to them, and apply the published formulas."}, "structure": {"cell": {"a": 4.03}, "sites": [["Pd", "4a", 0, 0, 0]], "relaxed_in": "BLYP", "starting_structure": "a measured one from the Crystallography Open Database"}, "values": {"longitudinal_sound_speed_of_a_polycrystal_in_km/s": 4.0, "shear_sound_speed_of_a_polycrystal_in_km/s": 1.68, "Debye_mean_of_the_sound_speeds_in_km/s": 1.86, "highest_sound_speed_in_any_direction_in_km/s": 4.28, "lowest_sound_speed_in_any_direction_in_km/s": 1.17, "acoustic_impedance_of_a_polycrystal_in_MRayl": 43.3, "Debye_temperature_from_the_elastic_constants_in_K": 219, "least_lattice_thermal_conductivity_at_300_K_by_Cahill's_model_in_W/(m_K)": 0.6, "lattice_thermal_conductivity_at_300_K_by_Slack's_formula_in_W/(m_K)": null}, "notes_on_the_results": {"notes": ["Sound, from the elastic constants by the DFT code's BLYP: in a polycrystal 4.00 km/s lengthwise and 1.68 in shear, from a bulk modulus of 133 GPa, a shear modulus of 30.3 GPa and a density of 10.80 g/cm³. Its acoustic impedance is 43.3 MRayl.", "The three waves' speeds in km/s are 3.76, 2.12 and 2.12 along a. Over all directions they range from 1.17 to 4.28.", "Debye temperature: 219 K, from a mean speed of 1.86 km/s, which is over the single crystal's directions and weights the slowest waves most.", "Cahill's model gives 0.60 W/(m K) at 300 K for the conductivity that its lattice would have as a glass, which is roughly the least that it could have.", "In BLYP it is a metal, whose electrons carry and scatter heat, so Slack's estimate is left out."]}, "run_times": {"this_calculation": ["BLYP relaxation in a fixed cell for the elastic constants, 2 runs (1 atom, 29×29×29 k-mesh, spin-polarised, 1 step): 8 to 30 s each on 16 vCPUs.", "BLYP relaxation in a fixed cell for the elastic constants (1 atom, 29×29×29 k-mesh, spin-polarised, 1 step): 8 s on 4 vCPUs (AMD EPYC).", "Together these used 11 vCPU-minutes."]}}